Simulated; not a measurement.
{"formula": "Li5BS4", "space_group": "Pmmn", "property": "relaxed structure and formation energy", "method": {"name": "r²SCAN", "program": "dft", "known_error": "On compounds other than oxides and halides in our tests, it missed measured formation enthalpies by 0.06 eV per atom and volumes by 1.6% on average. Its competing phases and elements may have used any of our builds. Put on one zero, their energies agreed within 0.13 meV per atom in nine of ten, but about one magnetic run in fifty ended in another state."}, "notes": ["The hull is built from a list of measured and predicted phases of these elements, in the same method. Most of those were relaxed by a learned potential and then loosely by DFT, which in a few left the potential's cell as it was.", "A label such as Li1 counts that element's sites, in the structure's order.", "The formation energy is relative to bcc Li, α-rhombohedral B and orthorhombic S₈.", "Our list of phases has no other structure of this formula, so none was compared.", "The gap in r²SCAN is typically 20 to 30% too narrow, by our tests."], "values": {"formation_energy_eV_per_atom": -1.229, "energy_above_hull_meV_per_atom": 50, "cohesive_energy_eV_per_atom": 3.82, "band_gap_eV": 3.66, "gap_is_direct": false, "least_direct_gap_eV": 3.7, "density_g_per_cm3": 1.79, "volume_Å3_per_atom": 16.12, "magnetic_order": "none", "dimensions_of_bonding": 3, "is_polar": false, "nearest_neighbours_Å": {"B–S": 1.97, "Li–S": 2.41}, "neighbours": {"Li1": "4 S (2 at 2.48 and 2 at 2.49 Å) [LiS₄ tetrahedron, angles 105 to 125°]", "Li2": "4 S (2 at 2.41, 1 at 2.43 and 1 at 2.45 Å) [LiS₄, with angles of 82 to 128°]", "B": "4 S at 1.97 Å", "S1": "1 B at 1.97 Å and 5 Li (4 at 2.41 and 1 at 2.49 Å)", "S2": "1 B at 1.97 Å and 5 Li (2 at 2.43, 2 at 2.45 and 1 at 2.48 Å)"}, "shortest_distances_of_other_pairs_Å": {"Li–Li": 2.85}, "lowest_mixture_of_other_formulas": [{"formula": "Li3BS3", "space_group": "Pnma", "share_of_atoms": 0.7, "formation_energy_eV_per_atom": -1.179, "structure_is_from": "the Materials Project"}, {"formula": "Li2S", "space_group": "Fm-3m", "share_of_atoms": 0.3, "formation_energy_eV_per_atom": -1.511, "structure_is_from": "the Materials Project"}], "energy_above_that_mixture_meV_per_atom": 50}, "structure": {"origin_choice": 2, "cell": {"a": 7.413, "b": 7.66, "c": 5.679}, "sites": [["Li", "2a", 0.25, 0.25, 0.1717], ["Li", "8g", 0.0112, 0.5454, 0.2572], ["B", "2b", 0.25, 0.75, 0.7727], ["S", "4e", 0.25, -0.0379, 0.9687], ["S", "4f", -0.0275, 0.25, 0.4157]], "relaxed_in": "r²SCAN", "before_relaxation": {"source": "a guess, made by putting other elements into a known structure and scaling its cell", "space_group": "Pmmn", "origin_choice": 2, "cell": {"a": 7.27, "b": 7.496, "c": 5.344}, "sites": [["Li", "2a", 0.25, 0.25, 0.2111], ["Li", "8g", 0.0102, 0.539, 0.2501], ["B", "2b", 0.25, 0.75, 0.763], ["S", "4e", 0.25, 0.0021, 0.99], ["S", "4f", 0.0103, 0.25, 0.4592]]}}, "notes_on_the_results": {"notes": ["DFT reaches this structure both by itself and after a learned potential has taken the relaxation's first steps. No distortion of lower symmetry was looked for, except any that an order of spins or orbitals brings, so the crystal may be unstable against one.", "Through its 4 S, Li1 shares edges with 4 Li, and corners with 8 Li (Li–S–Li 91 to 113°) and 4 B. Through its 4 S, Li2 shares edges with 3 Li and 1 B, and corners with 10 Li (Li–S–Li 80 to 163°) and 2 B. Through its 4 S, B shares edges with 4 Li, and corners with 12 Li.", "No moments survive from a start with parallel spins.", "The band gap is indirect, from Γ to a point near k = (0, 0, 0.21). At their nearest, the two edges' k-points lie 0.23 Å⁻¹ apart. The least direct gap lies at a point near k = (0, 0, 0.18). Here k is in the reciprocal axes of the conventional cell."]}, "run_times": {"relaxation_and_ground_state": ["The learned potential PET-MAD, first guess at the structure, which DFT may not use (20 atoms): 14 s on 4 vCPUs (AMD EPYC).", "r²SCAN single point, 3 runs (20 atoms): from 23 s (54 k-points, spin-polarised) to 30 s (120 k-points) on 4 vCPUs (Intel Xeon), summing to 79 s.", "r²SCAN relaxation (20 atoms, 36 k-points, 4 steps): 4 s on 16 vCPUs (Intel Xeon).", "r²SCAN relaxation, 2 runs (20 atoms, 24 k-points): 13 s (6 steps) and 16 s (2 steps) on 4 vCPUs (Intel Xeon).", "r²SCAN single point with band energies (20 atoms, 36 k-points, bands at 55 k-points): 16 s on 16 vCPUs (Intel Xeon).", "r²SCAN single point with band energies (20 atoms, 36 k-points, bands at 12 k-points): 12 s on 4 vCPUs (Intel Xeon).", "Together these used 14 vCPU-minutes."]}}